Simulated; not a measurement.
{"formula": "Sc(BH4)3", "space_group": "Fm-3c", "property": "electric field gradients and quadrupole couplings", "method": {"name": "r²SCAN", "program": "dft", "known_error": "In our tests on 74 crystals, 83 quadrupole couplings of various elements lay typically 10% from the measured ones, and within 25% four times in five, though small ones can be far off."}, "notes": ["The gradients are for atoms at rest. Vzz is the tensor's principal value of largest size. A coupling is the size of eQVzz/h, for the isotope's tabulated quadrupole moment Q (Stone, IAEA, INDC(NDS)-0833, 2021).", "Our tests had no ²H.", "The remaining notes are on the crystal's structure and ground state.", "The gap in r²SCAN is typically 20 to 30% too narrow, by our tests."], "structure": {"cell": {"a": 10.419}, "sites": [["Sc", "8b", 0, 0, 0], ["B", "24c", 0.25, 0, 0], ["H", "96i", 0, 0.0974, 0.1848]], "relaxed_in": "r²SCAN", "starting_structure": "a calculated one from the Alexandria database"}, "values": {"sites": {"Sc": {"Vzz_1e21_V_per_m2": 0.0}, "B": {"Vzz_1e21_V_per_m2": 0.033, "asymmetry": 0.0, "Vzz_axis": "along ⟨100⟩", "isotope": "11B", "quadrupole_coupling_size_MHz": 0.032, "highest_NQR_line_MHz": 0.016}, "H": {"Vzz_1e21_V_per_m2": 1.72, "asymmetry": 0.22, "isotope": "2H", "quadrupole_coupling_size_MHz": 0.119, "highest_NQR_line_MHz": 0.096}}}, "ground_state": {"method": "r²SCAN", "program": "dft", "energy_above_hull_meV_per_atom": 0, "magnetic_order": "none"}, "notes_on_the_results": {"notes": ["Among the atoms of B, Vzz lies along 3 different directions.", "By Löwdin's projections, B's p orbital along the axis of Vzz holds 0.95 electrons, and the two across it 0.88 each on average. These counts move charge from anions to cations, so they compare only between sites with like neighbours, and to about 0.03 electron. In our tests an imbalance of under 0.2 electron followed the gradient poorly."]}, "run_times": {"this_property": ["r²SCAN single point with electric field gradients (32 atoms, 5×5×5 k-mesh): 8 s on 4 vCPUs (Intel Xeon).", "r²SCAN single point (32 atoms, 5×5×5 k-mesh): 8 s on 4 vCPUs (Intel Xeon).", "Together these used 64 vCPU-seconds."]}}